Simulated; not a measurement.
{"formula": "AgV2O6", "space_group": "C2/c", "property": "relaxed structure and formation energy", "method": {"name": "r²SCAN", "program": "dft", "known_error": "On oxides and halides in our tests, it missed measured formation enthalpies by 0.07 eV per atom and volumes by 1% on average. Its competing phases and elements may have used any of our builds. Put on one zero, their energies agreed within 0.13 meV per atom in nine of ten, but about one magnetic run in fifty ended in another state."}, "notes": ["A learned potential took the relaxation's first steps, and DFT finished it. No distortion of lower symmetry was looked for, except any that an order of spins or orbitals brings, so the crystal may be unstable against one.", "The hull is built from a list of measured and predicted phases of these elements, in the same method. Most of those were relaxed by a learned potential and then loosely by DFT, which in a few left the potential's cell as it was.", "In our tests the cohesive energies of 22 transition metals missed by 0.4 eV per atom on average, and a compound carries its elements' errors in proportion.", "A label such as O1 counts that element's sites, in the structure's order.", "The formation energy is relative to fcc Ag, bcc V and O₂ molecules.", "r²SCAN can choose the wrong magnetic order, or give one to a crystal that really has none."], "caution": "Some of these results are doubtful; see the notes after them.", "values": {"formation_energy_eV_per_atom": -1.944, "energy_above_hull_meV_per_atom": 59, "cohesive_energy_eV_per_atom": 5.19, "band_gap_eV": 0.49, "gap_is_direct": false, "least_direct_gap_eV": 0.57, "density_g_per_cm3": 3.79, "volume_Å3_per_atom": 14.9, "magnetic_order": "antiferromagnetic", "kind_of_order_is_decided_in_this_method": true, "net_moment_μB_per_formula_unit": 0.0, "dimensions_of_bonding": 3, "is_polar": false, "nearest_neighbours_Å": {"V–O": 1.63, "Ag–O": 2.09}, "neighbours": {"Ag": "6 O (2 at 2.09, 2 at 2.27 and 2 at 2.43 Å) [AgO₆ octahedron, uneven bonds, angles 79 to 112°]", "V": "4 O (1 at 1.63, 1 at 1.70 and 2 at 1.77 Å) [VO₄ tetrahedron]", "O1": "1 V at 1.70 Å and 2 Ag at 2.09 and 2.43 Å", "O2": "2 V at 1.77 Å (140° apart)", "O3": "1 V at 1.63 Å and 1 Ag at 2.27 Å (V–O–Ag 141°)"}, "shortest_distances_of_other_pairs_Å": {"V–V": 3.33, "Ag–V": 3.38, "Ag–Ag": 3.49}, "lowest_mixture_of_other_formulas": [{"formula": "AgV3O8", "space_group": "P2_1/m", "share_of_atoms": 0.667, "formation_energy_eV_per_atom": -2.23, "structure_is_from": "the Materials Project"}, {"formula": "AgVO3", "space_group": "Cm", "share_of_atoms": 0.278, "formation_energy_eV_per_atom": -1.854, "structure_is_from": "the Materials Project"}, {"formula": "O2", "space_group": "C2/m", "share_of_atoms": 0.056, "formation_energy_eV_per_atom": -0.028, "structure_is_from": "the Materials Project"}], "energy_above_that_mixture_meV_per_atom": 59}, "structure": {"cell": {"a": 10.997, "b": 9.182, "c": 5.803, "beta": 113.76}, "sites": [["Ag", "4e", 0, 0.1055, 0.25], ["V", "8f", 0.212, 0.4111, 0.2328], ["O", "8f", 0.1191, 0.0839, 0.6338], ["O", "8f", 0.1525, 0.4936, 0.9319], ["O", "8f", 0.1607, 0.2426, 0.2067]], "relaxed_in": "r²SCAN", "before_relaxation": {"source": "a calculated one from the Alexandria database", "space_group": "C2/c", "cell": {"a": 11.02, "b": 9.604, "c": 5.955, "beta": 113.31}, "sites": [["Ag", "4e", 0, 0.1061, 0.25], ["V", "8f", 0.21, 0.4154, 0.2396], ["O", "8f", 0.1182, 0.076, 0.6292], ["O", "8f", 0.1501, 0.4914, 0.9389], ["O", "8f", 0.1611, 0.2502, 0.2201]]}}, "notes_on_the_results": {"notes": ["In a separate calculation of its elastic constants at 0 K, a strain lowered the structure's energy, so it came out mechanically unstable. These values are for it undistorted.", "Through its 6 O, Ag shares edges with 2 Ag, and corners with 6 V. Through its 4 O, V shares corners with 3 Ag and 2 V (V–O–V 140°).", "Another structure of this formula, one built by analogy with a form of CuV₂O₆, in space group P-1, lies 42 meV per atom below the crystal. That structure has a formation energy of −1.985 eV per atom and 11.7 Å³ per atom, and is listed with 9 atoms in its primitive cell. On its own mesh of k-points, that structure's gap is 0.4 eV in r²SCAN (a full calculation may find another magnetic order, and a gap that differs by about 1 eV).", "The band gap is indirect, from the zone-boundary point k = (1, 0, −0.5) to the zone-boundary point k = (0, 0, 0.5). The least direct gap lies at the zone-boundary point k = (1, 0, −0.5). Here k is in the reciprocal axes of the conventional cell.", "Without a U, the gap in r²SCAN of a compound with moments on an open d shell can be several times too narrow."]}, "run_times": {"relaxation_and_ground_state": ["The learned potential PET-OMat, first guess at the structure, which DFT may not use (18 atoms): 12 s on 4 vCPUs (AMD EPYC).", "r²SCAN single point, 2 runs (18 atoms): 12 s (75 k-points, light settings) and 21 s (36 k-points, spin-polarised) on 4 vCPUs (AMD EPYC).", "r²SCAN single point, 17 runs (spin-polarised): from 7 s (18 atoms, 80 k-points, light settings) to 33 s (36 atoms, 40 k-points, light settings) on 16 vCPUs (AMD EPYC), summing to 5.0 min.", "r²SCAN relaxation, 2 runs (18 atoms, 75 k-points, spin-polarised): 25 s (8 steps) and 27 s (7 steps) on 16 vCPUs (AMD EPYC).", "r²SCAN single point with band energies, 2 runs (18 atoms, 144 k-points, spin-polarised): 31 s (bands at 33 k-points) and 37 s (bands at 162 k-points) on 16 vCPUs (AMD EPYC).", "Together these used 1.9 vCPU-hours."]}}